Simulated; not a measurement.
{"formula": "Ca2MgAs2", "space_group": "Cmc2_1", "property": "point defect", "of": {"defect": "Al on Mg's site"}, "method": {"name": "r²SCAN+rVV10 supercell at one k-point, searched from several starting structures in PBEsol, corrected for its size, and set against HSE06's band edges", "program": "VASP 6.6.1, with our DFT code for the band edges and the permittivity, and pydefect 0.10.1 for the correction"}, "notes": ["Charges from +1 to −1 were calculated, in a supercell of 50 atoms whose images lie 11.0 Å apart. There, at one mean-value k-point, away from Γ, VASP relaxed eleven defect structures with PBEsol, and then, with r²SCAN+rVV10, the best at each charge that the defect held. A relaxation stops, often at its first step in the second functional, once it is predicted to gain under 4 meV more in the first or 8 meV in the second, and that gain is counted. One that runs out of steps may have up to 50 meV left. The size correction (after Kumagai and Oba) uses a static permittivity of 14.3 to 15.1 by axis.", "Only the nearest neighbours are listed, so longer bonds may be left out.", "The remaining notes are on the crystal's structure and ground state.", "The gap in r²SCAN+rVV10 is typically 20 to 30% too narrow, by our tests."], "structure": {"cell": {"a": 4.284, "b": 16.198, "c": 7.205}, "sites": [["Ca", "4a", 0, 0.0345, 0], ["Ca", "4a", 0, 0.2013, 0.3364], ["Mg", "4a", 0, 0.4022, 0.157], ["As", "4a", 0, 0.1767, 0.7513], ["As", "4a", 0, 0.4383, 0.7918]], "relaxed_in": "r²SCAN+rVV10", "starting_structure": "a calculated one, made by putting other elements into a structure from the Materials Project or the Crystallography Open Database and relaxing it with the learned potential PET-OMat"}, "values": {"host_band_gap_eV": 1.9, "stable_charges": [1, 0], "transition_levels": [{"charges": "+1/0", "above_valence_band_eV": 1.87, "below_conduction_band_eV": 0.02, "kind": "shallow donor"}], "formation_energy_with_fermi_level_at_valence_band_top_eV": {"+1": -0.82, "0": 1.06, "-1": 3.29}, "formation_energy_with_fermi_level_in_mid_gap_eV": 0.13, "growth_for_these_energies": {"favours_the_defect": "most", "chemical_potentials_from_elements_at_0_K_eV": {"Al": -0.01, "Mg": -0.41}, "in_equilibrium_with": ["solid CaMg₂As₂ from the Materials Project", "solid CaAl₂ from the Materials Project", "solid Ca₃AlAs₃ from the Materials Project"]}}, "ground_state": {"method": "r²SCAN+rVV10", "program": "our DFT code", "energy_above_hull_meV_per_atom": 0, "magnetic_order": "none"}, "notes_on_the_results": {"notes": ["Aligned by the mean electrostatic potential, HSE06's valence-band top lies 0.19 eV below r²SCAN+rVV10's, and its conduction-band bottom 0.12 eV above r²SCAN+rVV10's, whose gap is 1.59 eV with the supercell's settings. Unless it is said below, a deep level stays put while those edges move, so its depth changes by that edge's shift.", "The level (+1/0) is shallow: no deeper state of its electron was found by a search that began in PBEsol, and a hydrogen-like model with a calculated band mass of 0.37 free-electron masses binds it by roughly 0.023 eV. No negative state was found to be stable in the gap (though the crossing (+1/−1) lies only 0.15 eV inside the conduction band).", "At a charge of +1, it has 4 As at 2.47 to 2.62 Å, where Mg had 4 As at 2.58 to 2.76 Å.", "At a charge of −1 it or the atoms near it can rearrange, but the best such structure that was found misses being stable by 0.33 eV where it comes nearest: it has 3 As at 2.51 to 2.62 Å, where Mg had 4 As at 2.58 to 2.76 Å (of which 1 As is now 3.42 Å away).", "With the Fermi level less than 0.82 eV above the valence-band top its energy is below zero, so it would form until it had pushed the Fermi level back."], "on_the_method": {"known_error": "Twenty donors' levels were 0.15 eV from measured ones on average, but the seven deeper than 0.1 eV were 0.4 off and the worst 1.4; formation energies were 0.5 eV off for Schottky and Frenkel pairs, nearly all in halides, and a like calculation of neutral oxygen vacancies was 0.8 eV off."}}, "run_times": {"this_property": ["Our DFT code, r²SCAN single point, 2 runs (10 atoms): 10 s (48 k-points) and 23 s (162 k-points) on 4 vCPUs (AMD EPYC).", "Our DFT code, r²SCAN single point with band energies, 4 runs (10 atoms, 48 k-points): from 9 s (bands at 7 k-points) to 32 s (bands at 67 k-points) on 4 vCPUs (AMD EPYC), summing to 66 s.", "Our DFT code, HSE06 single point with band energies (10 atoms, 48 k-points, bands at 2 k-points): 75 s on 16 vCPUs (AMD EPYC).", "Our DFT code, r²SCAN single point with band energies (10 atoms, 80 k-points, bands at 4 k-points): 14 s on 4 vCPUs (AMD EPYC).", "Our DFT code, r²SCAN DFPT Γ-point phonons, permittivity and Born charges with their ground state (10 atoms, 60 k-points, further k-points of its own for the field's response): 41 s on 16 vCPUs (AMD EPYC).", "pydefect, finite-size charge corrections, 11 runs: 2 to 3 s each on 4 vCPUs (Intel Xeon), summing to 23 s.", "Its runs, timed or not, include those on the perfect crystal, and any on an element, but not those behind its hull of competing phases."]}}